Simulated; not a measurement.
{"formula": "Sr3ZrV2O9", "space_group": "C2", "property": "infrared spectrum", "method": {"name": "r²SCAN+U (U = 1 eV on V), from the harmonic vibrations at Γ and the Born charges, with those charges from Berry phases, and with the electronic permittivity in HSE06", "program": "dft", "known_error": "In our tests of r²SCAN on 200 measured infrared and Raman lines of 41 crystals, half of the frequencies were within 1.6% and nine in ten within 7%, soft ones worst, but no intensity was compared with a measurement; none of those tests was on a magnet."}, "notes": ["In our tests HSE06's electronic permittivity was 5% below the measured one in MnO, and 7 to 25% below PBEsol+U's in four oxides.", "By symmetry, the optical modes are 20A + 22B, seen in both Raman and infrared spectra.", "Only a few kinds of bond are examined in naming a mode's motion, so it may also stretch others.", "The lines are at their harmonic, transverse frequencies. Stability away from Γ wasn't calculated. Intensities are areas, averaged over directions and for a mole of the formula as it's written. A relative one has the largest as 100. Brackets give the direction of the field that is absorbed. Only the main shares of the kinetic energy are given.", "The remaining notes are on the crystal's structure and ground state.", "r²SCAN+U can choose the wrong magnetic order, or give one to a crystal that really has none.", "A U can give moments to a compound with one d electron that really has none, as it does the metal SrVO₃, and VO₂, whose ions really pair.", "With a U, an order of the d orbitals can distort a crystal far more than it really does."], "caution": "Some of these results are doubtful; see the notes after them.", "values": {"infrared_active_lines": 42, "strongest_line_cm-1": 265, "its_intensity_km_per_mol": 2738, "total_intensity_km_per_mol": 24750, "highest_polar_longitudinal_frequency_cm-1": 843, "lines": [{"frequency_cm-1": 88, "symmetry": "B (⊥ b)", "relative_intensity": 24, "raman_active": true, "kinetic_energy": "O 88%"}, {"frequency_cm-1": 96, "symmetry": "A (∥ b)", "relative_intensity": 17, "raman_active": true, "kinetic_energy": "Sr 77%, O 20%"}, {"frequency_cm-1": 98, "symmetry": "A (∥ b)", "relative_intensity": 5, "raman_active": true, "kinetic_energy": "O 65%, Sr 32%"}, {"frequency_cm-1": 98, "symmetry": "B (⊥ b)", "relative_intensity": 0, "raman_active": true, "kinetic_energy": "O 69%, Sr 25%"}, {"frequency_cm-1": 103, "symmetry": "A (∥ b)", "relative_intensity": 0, "raman_active": true, "kinetic_energy": "O 62%, Sr 35%"}, {"frequency_cm-1": 109, "symmetry": "B (⊥ b)", "relative_intensity": 10, "raman_active": true, "kinetic_energy": "Sr 67%, O 25%"}, {"frequency_cm-1": 112, "symmetry": "A (∥ b)", "relative_intensity": 15, "raman_active": true, "kinetic_energy": "O 50%, Sr 48%"}, {"frequency_cm-1": 114, "symmetry": "A (∥ b)", "relative_intensity": 1, "raman_active": true, "kinetic_energy": "Sr 84%"}, {"frequency_cm-1": 116, "symmetry": "B (⊥ b)", "relative_intensity": 10, "raman_active": true, "kinetic_energy": "Sr 81%, O 18%"}, {"frequency_cm-1": 119, "symmetry": "B (⊥ b)", "relative_intensity": 4, "raman_active": true, "kinetic_energy": "Sr 88%"}, {"frequency_cm-1": 122, "symmetry": "B (⊥ b)", "relative_intensity": 12, "raman_active": true, "kinetic_energy": "O 62%, Sr 30%"}, {"frequency_cm-1": 128, "symmetry": "A (∥ b)", "relative_intensity": 0, "raman_active": true, "kinetic_energy": "O 62%, Sr 33%"}, {"frequency_cm-1": 133, "symmetry": "B (⊥ b)", "relative_intensity": 24, "raman_active": true, "kinetic_energy": "Sr 55%, O 38%"}, {"frequency_cm-1": 140, "symmetry": "A (∥ b)", "relative_intensity": 9, "raman_active": true, "kinetic_energy": "O 53%, Sr 35%"}, {"frequency_cm-1": 148, "symmetry": "B (⊥ b)", "relative_intensity": 14, "raman_active": true, "kinetic_energy": "O 49%, Sr 38%"}, {"frequency_cm-1": 213, "symmetry": "B (⊥ b)", "relative_intensity": 90, "raman_active": true, "kinetic_energy": "O 56%, Zr 23%, V 16%"}, {"frequency_cm-1": 219, "symmetry": "A (∥ b)", "relative_intensity": 77, "raman_active": true, "kinetic_energy": "O 61%, Zr 25%"}, {"frequency_cm-1": 262, "symmetry": "B (⊥ b)", "relative_intensity": 53, "raman_active": true, "kinetic_energy": "O 70%, Zr 24%"}, {"frequency_cm-1": 264, "symmetry": "A (∥ b)", "relative_intensity": 27, "raman_active": true, "kinetic_energy": "O 80%, Zr 17%"}, {"frequency_cm-1": 265, "symmetry": "B (⊥ b)", "relative_intensity": 100, "raman_active": true, "kinetic_energy": "Zr 48%, O 45%"}, {"frequency_cm-1": 272, "symmetry": "A (∥ b)", "relative_intensity": 16, "raman_active": true, "kinetic_energy": "O 90%"}, {"frequency_cm-1": 316, "symmetry": "A (∥ b)", "relative_intensity": 0, "raman_active": true, "kinetic_energy": "V 61%, O 35%"}, {"frequency_cm-1": 322, "symmetry": "B (⊥ b)", "relative_intensity": 39, "raman_active": true, "kinetic_energy": "V 55%, O 23%, Zr 20%"}, {"frequency_cm-1": 336, "symmetry": "B (⊥ b)", "relative_intensity": 15, "raman_active": true, "kinetic_energy": "V 59%, O 23%, Zr 17%"}, {"frequency_cm-1": 338, "symmetry": "A (∥ b)", "relative_intensity": 20, "raman_active": true, "kinetic_energy": "V 56%, O 30%"}, {"frequency_cm-1": 350, "symmetry": "A (∥ b)", "relative_intensity": 11, "raman_active": true, "kinetic_energy": "V 54%, O 39%"}, {"frequency_cm-1": 351, "symmetry": "B (⊥ b)", "relative_intensity": 18, "raman_active": true, "kinetic_energy": "O 48%, V 45%"}, {"frequency_cm-1": 390, "symmetry": "A (∥ b)", "relative_intensity": 0, "raman_active": true, "kinetic_energy": "O 78%, V 20%"}, {"frequency_cm-1": 397, "symmetry": "B (⊥ b)", "relative_intensity": 0, "raman_active": true, "kinetic_energy": "O 75%, V 22%"}, {"frequency_cm-1": 401, "symmetry": "A (∥ b)", "relative_intensity": 3, "raman_active": true, "kinetic_energy": "O 83%"}, {"frequency_cm-1": 409, "symmetry": "B (⊥ b)", "relative_intensity": 4, "raman_active": true, "kinetic_energy": "O 87%"}, {"frequency_cm-1": 447, "symmetry": "B (⊥ b)", "relative_intensity": 4, "raman_active": true, "kinetic_energy": "O 82%"}, {"frequency_cm-1": 450, "symmetry": "A (∥ b)", "relative_intensity": 0, "raman_active": true, "kinetic_energy": "O 77%, V 21%"}, {"frequency_cm-1": 523, "symmetry": "B (⊥ b)", "relative_intensity": 27, "raman_active": true, "kinetic_energy": "O 100%", "motion": "stretches V–O"}, {"frequency_cm-1": 546, "symmetry": "B (⊥ b)", "relative_intensity": 63, "raman_active": true, "kinetic_energy": "O 96%", "motion": "stretches V–O"}, {"frequency_cm-1": 552, "symmetry": "A (∥ b)", "relative_intensity": 53, "raman_active": true, "kinetic_energy": "O 99%", "motion": "stretches V–O"}, {"frequency_cm-1": 565, "symmetry": "B (⊥ b)", "relative_intensity": 46, "raman_active": true, "kinetic_energy": "O 94%", "motion": "stretches V–O"}, {"frequency_cm-1": 585, "symmetry": "A (∥ b)", "relative_intensity": 43, "raman_active": true, "kinetic_energy": "O 88%", "motion": "stretches V–O"}, {"frequency_cm-1": 599, "symmetry": "A (∥ b)", "relative_intensity": 4, "raman_active": true, "kinetic_energy": "O 96%", "motion": "stretches V–O"}, {"frequency_cm-1": 602, "symmetry": "B (⊥ b)", "relative_intensity": 37, "raman_active": true, "kinetic_energy": "O 98%", "motion": "stretches V–O"}, {"frequency_cm-1": 778, "symmetry": "B (⊥ b)", "relative_intensity": 4, "raman_active": true, "kinetic_energy": "O 96%", "motion": "stretches V–O"}, {"frequency_cm-1": 843, "symmetry": "A (∥ b)", "relative_intensity": 0, "raman_active": true, "kinetic_energy": "O 96%", "motion": "stretches V–O"}]}, "structure": {"cell": {"a": 9.733, "b": 5.561, "c": 6.856, "beta": 90.95}, "sites": [["Sr", "2a", 0, 0, 0], ["Sr", "4c", 0.1658, 0.4996, 0.327], ["Zr", "2b", 0, 0.9988, 0.5], ["V", "4c", 0.1665, 0.4971, 0.8409], ["O", "2a", 0, 0.5125, 0], ["O", "4c", 0.0868, 0.2521, 0.6805], ["O", "4c", 0.0898, 0.7326, 0.6737], ["O", "4c", 0.1701, 0.9962, 0.3249], ["O", "4c", 0.2499, 0.2827, 0.0049]], "relaxed_in": "r²SCAN+U (U = 1 eV on V)", "starting_structure": "a calculated one from the Alexandria database"}, "ground_state": {"method": "r²SCAN+U", "program": "dft", "energy_above_hull_meV_per_atom": 20, "magnetic_order": "antiferromagnetic"}, "notes_on_the_results": {"notes": ["The second strongest line, at 213 cm⁻¹, is 90% as strong as the strongest, so a small error could make them change places.", "The Born charges, as means over directions and each element's atoms, are 2.54 for Sr, 6.78 for Zr, 5.99 for V and −2.93 for O. A line's dipole needn't follow from the mean Born charges, since their principal values run from 4.99 to 7.23 for V and from −5.85 to −1.63 for O.", "The remaining notes are on the crystal's structure and ground state.", "The crystal's relaxation began in space group P-3m1 with 15 atoms in the primitive cell, and didn't keep that symmetry."]}, "run_times": {"this_property": ["r²SCAN+U finite-difference Γ-point phonons with their ground state (30 atoms, 72 k-points, spin-polarised): 96 min on 16 vCPUs (Intel Xeon).", "r²SCAN+U single point with Berry-phase polarisation, 46 runs (30 atoms, 168 k-points, spin-polarised): 1.8 to 6.5 min each on 16 vCPUs, summing to 2.5 h.", "HSE06 single point (30 atoms, 24 k-points, spin-polarised): 11 min on 16 vCPUs (AMD EPYC).", "HSE06 DFPT permittivity and Born charges with their ground state (30 atoms, 24 k-points, further k-points of its own for the field's response, spin-polarised): 33 min on 32 vCPUs (Intel Xeon).", "Together these used 87 vCPU-hours."]}}